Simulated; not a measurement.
{"formula": "AgPdRhF6", "space_group": "P4_2nm", "property": "magnetic ordering temperature, exchange couplings and magnons", "method": {"name": "r²SCAN fit to collinear orders' energies, with a classical Monte Carlo", "program": "The DFT code and UppASD 6.0.2", "known_error": "On insulators in our tests, it came within a quarter of the measured ordering temperature for 8 of 17, and was mostly too high."}, "notes": ["These values belong to the calculated collinear order, which may well not be the real one, and another order would have others.", "The couplings are from the energies of collinear orders, with the relaxed crystal held. 12 runs were made, in cells of up to 36 atoms. The k-meshes have 32 to 64 points.", "The model leaves out anisotropy, which can hold a collinear order against a small gain.", "The Curie–Weiss temperature is much rougher than an ordering temperature, and can have the wrong sign where couplings compete.", "A coupling's neighbours are the number of such pairs that an atom of its first site has, on average.", "With the same couplings, quantum spins S would have mean-field and Curie–Weiss temperatures (S + 1)/S times as large as these classical ones.", "The remaining notes are on the crystal's structure and ground state.", "r²SCAN can choose the wrong magnetic order, or give one to a crystal that really has none."], "caution": "Some of these results are doubtful; see the notes after them.", "values": {"neel_temperature_K": null, "mean_field_temperature_K": null, "curie_weiss_temperature_K": -65, "model_keeps_the_order": false, "magnon_bandwidth_meV": null, "mean_spins_with_what_they_induce_μB": {"Pd": 2.0}, "chief_couplings": [{"pair": "Pd–Pd", "distance_Å": 5.0, "neighbours": 4, "spins": "half opposed", "J_meV": -0.85}, {"pair": "Pd–Pd", "distance_Å": 6.19, "neighbours": 4, "spins": "half opposed", "J_meV": -0.99}, {"pair": "Pd–Pd", "distance_Å": 7.08, "neighbours": 2, "spins": "opposed", "J_meV": -4.74}]}, "structure": {"cell": {"a": 5.005, "c": 10.162}, "sites": [["Ag", "2a", 0, 0, 0], ["Pd", "2a", 0, 0, 0.3292], ["Rh", "2a", 0, 0, 0.6656], ["F", "4c", 0.1763, 0.1763, 0.5123], ["F", "4c", 0.1914, 0.1914, 0.8109], ["F", "4c", 0.2184, 0.2184, 0.1719]], "relaxed_in": "r²SCAN", "starting_structure": "a calculated one from the Alexandria database"}, "ground_state": {"method": "r²SCAN", "program": "dft", "energy_above_hull_meV_per_atom": 41, "magnetic_order": "antiferromagnetic"}, "notes_on_the_results": {"notes": ["They are fitted to E = −Σ J e·e over pairs of unit vectors, so a positive J favours parallel spins. There are 4 couplings, out to 7.1 Å, which take in those of longer bonds. Of the couplings, 1 is too small to tell from none, and taken as none. The fit has no separate term for one bond within that reach, at 7.08 Å, so its coupling is either missing or taken in by others. The fit misses the energies by 0.02 meV per spin, where those energies span 13 meV per spin.", "All of one atom's couplings add up to: Pd +9.47 meV. In such a sum each counts as positive where it favours this order. In the model, parallel spins lie 13 meV per spin above this order, with the structure held.", "Cooled in UppASD, the model ends in a spiral or canted state, 0.17 meV per spin below this order. That gain is 3.5% of the cooled state's energy. In that state the Pd–Pd pairs at 6.19 Å that are parallel in this order have a mean cosine of −0.12, and the Pd–Pd pairs at 6.19 Å that are opposed in this order have a mean cosine of −0.10.", "In a classical Monte Carlo (UppASD) the cooled state orders at 4.9 K, against 37 K in mean field. Since that state isn't the collinear order that was calculated, neither of its temperatures is given as a value. In one direction its order has next to no stiffness, since its layers or chains are hardly coupled or since couplings cancel, and a lone layer or chain of such spins never quite orders. So the Monte Carlo's figure is only an estimate: the temperature at which the order spreads across the finite sample that was simulated, or across one of its layers. Whether and where the real crystal orders would depend on its anisotropy and on quantum fluctuations, which are left out.", "The remaining notes are on the crystal's structure and ground state.", "Without a U, the gap in r²SCAN of a compound with moments on an open d shell can be several times too narrow."]}, "run_times": {"this_property": ["r²SCAN single point, 10 runs (36 atoms, spin-polarised): from 17 s to 34 s (both of those: 32 k-points) on 16 vCPUs (AMD EPYC), summing to 4.0 min.", "r²SCAN single point, 2 runs (18 atoms, 64 k-points, spin-polarised): 28 to 30 s each on 4 vCPUs (AMD EPYC).", "UppASD, classical Heisenberg Monte Carlo temperature scan with the model's ground state (4 spins and 20 couplings per cell, supercells of some thousands of spins): 73 s on 16 vCPUs (Intel Xeon).", "Together these used 88 vCPU-minutes."]}}